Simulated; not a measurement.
{"material": "amorphous La₂O₃", "defect": "Al in place of La", "method": "These results are calculated by density functional theory, in the hybrid HSE06 unless a key names another functional. The film is modelled by 6 periodic cells, with no surface, which were chosen from 9 for a low energy and a wide gap. First the learned potential PET-MAD-S 1.6 quenched them from the melt at about 400 K/ps, with springs to keep hot anions from pairing. r²SCAN then aged each by keeping whichever of over 100 local disturbances lowered it, and r²SCAN+rVV10 relaxed it to zero stress. Plain r²SCAN then relaxed its atoms once more. Each site is a random La atom of a cell. The film only relaxes about the defect, and isn't melted or annealed with it, so an impurity that was there during growth may be bonded otherwise. Our plane-wave PAW DFT code relaxed each charge at fixed volume and spin, first in r²SCAN (500 eV) from distorted starts and from the neighbouring charges' structures, and then in HSE06 (450 eV) from the best of those, at Γ. Spin–orbit coupling and zero-point motion are left out. Charged cells have Kumagai and Oba's correction, and vertical levels that of Gake et al., both in our own code, with the film's dielectric constants from perturbation theory in r²SCAN, at Γ in one to three of its cells.", "known_error": "In our tests, mostly on vacancies, H and main-group guests in oxides and nitrides, a site's thermodynamic level in HSE06 moved by 0.05 eV in VASP at the same structures (root mean square), by 0.2 in a cell four times as large, and by 0.2 with 60% more starts, which moved a mean of six sites by 0.1. Most hardly moved, and a few by 1 eV or more. Those starts moved HSE06's vertical levels by 0.4 eV, and formation energies in both HSE06 and r²SCAN by 0.2, apart from two sites in Si₃N₄. Where we compared them, HSE06's gaps of such cells lay from about 1.5 eV under measured ones (SiO₂ and AlN) to about 1 over (Nb₂O₅), so whether a level near an edge is in a real film's gap isn't settled.", "check_against_measurements": "In HSE06, eleven vertical levels in amorphous oxides were 0.9 eV from measured absorption, photoemission and detrapping energies (root mean square), which misses our bar of 0.6, though an absorption also has the attraction that these leave out. The error in a change was 1.2 eV, against 2.1 for predicting none. HSE06's thermodynamic levels in two silicate glasses failed against redox potentials in melts: under 80% of pairs were in order, and changes were worse than predicting none. A melt compensates each charge and these cells don't, and the errors follow the defect's charge, by about 1 eV for each unit.", "definitions": "A level is the Fermi level at which two relaxed charges are equal in energy, whatever barrier lies between them. A vertical level keeps the atoms of its first charge, and has no attraction between electron and hole. Each method's edges are its own highest filled and lowest empty levels of the same cell with nothing added. They can be tail states, and they and the film's own traps can lie on the miscoordinated atoms that a fast quench leaves. U is the level at which a charge gains an electron less that at which it loses one. It is given only at sites where every carrier is on or beside the defect, and the spin on the Al changes in both steps with no bond between anions made or broken, so its mean needn't be the difference of the mean levels. A carrier counts as spread if under about half of it lies in a sphere of 15 atoms' volume. So small a cell can't hold a shallow, hydrogen-like state. A state with no unpaired electron is spin-restricted. Each method has its own state of each charge, which is the lowest that it found, except that one with a spread carrier has to be 0.7 eV lower to count, and one with a carrier trapped elsewhere 0.5 eV. Charges that weren't tried can be lower, as the film itself can trap further carriers. A bond is any contact within 0.45 Å of the covalent radii's sum that no third atom bridges at over 80°. Formation energies have the Fermi level at the method's own valence edge, and exchange atoms with fcc Al and double hcp La. They leave out what the glass itself gained, where undoing the defect shows a gain. If the Al held all the change, its formal valence would be the charge plus 3. An atom's spin or share is that in its Voronoi cell.", "charges_tried": ["+1", "0", "−1"], "site": "1 of 6", "place_angstrom": [12.77, 10.44, 3.64], "bonds_of_the_La_that_was_there_in_r2scan": "O at 2.34, O at 2.34, O at 2.41, O at 2.42, O at 2.44, O at 2.76, O at 3.03 Å", "the_host_cells_atoms_by_number_of_bonds_in_r2scan": {"La": {"5": 2, "6": 22, "7": 17, "8": 1}, "O": {"3": 2, "4": 44, "5": 15, "6": 2}}, "structure_before_relaxing_made_from_the_r2scan_host": {"lattice_angstrom": [[12.027, 0.23, 0.23], [0.225, 12.414, -0.317], [0.245, -0.328, 12.133]], "positions_angstrom": {"La1": [8.21, 11.82, 6.51], "La2": [6.06, 0.1, 10.28], "La3": [2.31, 11.12, 9.7], "La4": [4.23, 10.18, 3.52], "La5": [5.82, 3.58, 11.82], "La6": [10.24, 11.91, 10.28], "La7": [8.06, 4.83, 2.61], "La8": [2.68, 5.59, 10.48], "La9": [1.64, 2.22, 10.28], "La10": [10.46, 7.85, 5.32], "La11": [8.44, 8.94, 8.68], "La12": [3.69, 0.41, 1.14], "La13": [8.68, 6.9, 11.78], "La14": [6.08, 7.59, 5.55], "La15": [1.89, 1.33, 4.78], "La16": [4.69, 2.47, 7.89], "La17": [1.86, 6.72, 3.96], "La18": [10.92, 2.04, 8.06], "La19": [7.89, 3.05, 5.91], "La20": [10.48, 9.98, 0.78], "La21": [12.02, 8.44, 9.94], "La22": [5.65, 0.74, 4.33], "La23": [10.21, 0.74, 4.25], "La24": [6.44, 10.21, 0.36], "La25": [6.69, 5.4, 8.74], "La26": [4.8, 11.11, 6.89], "La27": [10.15, 3.08, 11.61], "La28": [5.02, 7.0, 1.94], "La29": [11.16, 4.2, 4.68], "La30": [8.05, 9.98, 3.64], "La31": [2.45, 8.18, 7.1], "La32": [12.13, 0.87, 1.32], "La33": [2.09, 3.74, 1.67], "La34": [11.43, 6.48, 1.63], "La35": [10.75, 5.68, 8.29], "La36": [7.64, 1.15, 1.41], "La37": [1.79, 4.49, 6.97], "La38": [4.96, 8.41, 9.93], "La39": [-0.36, 10.62, 6.63], "La40": [4.68, 4.27, 4.52], "La41": [2.13, 8.89, 0.52], "O42": [6.67, 15.31, 3.55], "O43": [10.18, 0.83, 12.66], "O44": [6.18, 3.08, 9.66], "O45": [8.02, 11.68, 11.45], "O46": [12.71, 5.19, 3.24], "O47": [3.74, 9.72, 8.36], "O48": [10.08, 10.51, 5.04], "O49": [8.19, 8.41, 5.53], "O50": [3.61, -0.27, 5.23], "O51": [4.93, 5.98, 10.16], "O52": [11.24, 11.61, 2.31], "O53": [4.13, 9.05, 5.65], "O54": [0.99, 9.72, 8.24], "O55": [7.79, 3.27, 0.75], "O56": [0.81, 8.76, 5.38], "O57": [8.37, 9.17, 1.33], "O58": [9.26, 3.05, 3.93], "O59": [9.66, 4.15, 6.99], "O60": [2.84, 3.67, 8.86], "O61": [6.36, 1.2, 6.61], "O62": [0.34, 0.31, 9.21], "O63": [3.15, 6.08, 5.79], "O64": [12.26, -0.14, 5.5], "O65": [0.18, 1.83, 3.12], "O66": [6.65, 5.93, 0.74], "O67": [6.82, 10.91, 8.23], "O68": [5.76, 1.3, 12.34], "O69": [12.46, 2.97, 6.36], "O70": [11.65, 3.73, 9.54], "O71": [9.92, 6.11, 3.69], "O72": [10.47, 8.05, 7.76], "O73": [12.19, 3.25, 0.33], "O74": [6.25, 5.93, 3.83], "O75": [5.4, -0.7, 2.39], "O76": [9.75, 11.13, 8.1], "O77": [3.37, 2.08, 2.91], "O78": [2.57, 8.07, 10.4], "O79": [2.37, 11.26, 1.96], "O80": [3.37, 2.91, 5.96], "O81": [1.17, 6.3, 8.57], "O82": [11.95, 6.03, 6.03], "O83": [6.0, 8.74, 3.21], "O84": [3.52, 5.35, 2.78], "O85": [7.18, 8.46, 10.69], "O86": [1.92, 6.2, 12.65], "O87": [3.96, 0.41, 8.9], "O88": [8.23, 12.45, 3.33], "O89": [9.57, 5.42, 0.74], "O90": [2.79, 8.46, 2.81], "O91": [9.47, 1.61, 9.86], "O92": [2.41, 12.83, 11.41], "O93": [6.44, 10.93, 5.06], "O94": [6.06, 4.38, 6.74], "O95": [6.32, 7.57, 7.95], "O96": [8.83, 6.16, 9.56], "O97": [11.71, 8.67, 2.54], "O98": [3.4, 3.55, 11.76], "O99": [4.47, 8.76, 0.38], "O100": [9.95, 9.49, 10.46], "O101": [0.57, 10.22, 11.31], "O102": [11.13, 7.52, 11.95], "O103": [4.73, -1.43, 11.38], "O104": [9.4, 1.2, 6.42], "Al105": [12.77, 10.44, 3.64]}}, "gap_in_hse06_ev": 4.92, "gap_in_r2scan_ev": 3.86, "levels": [{"charges": "+1/0", "above_valence_edge_in_hse06_ev": 0.82, "below_conduction_edge_in_hse06_ev": 4.1, "above_valence_edge_in_r2scan_ev": 0.08, "notes_on_hse06": ["Here a carrier lies mainly on the film's atoms beyond the defect's first neighbours at charge +1, in a trap that the film has anyway or that the defect made."]}, {"charges": "0/−1", "above_valence_edge_in_hse06_ev": 4.08, "below_conduction_edge_in_hse06_ev": 0.84, "above_valence_edge_in_r2scan_ev": 3.26, "notes_on_hse06": ["Here a carrier lies mainly on the film's atoms beyond the defect's first neighbours at charge −1, in a trap that the film has anyway or that the defect made."]}], "states_in_hse06": [{"charge": "+1", "unpaired_electrons": 1, "carriers": "some trapped elsewhere in the film", "lowest_of_the_charges_tried_at_fermi_levels": "below 0.82 eV", "formation_energy_in_r2scan_ev": 1.05, "correction_included_in_hse06_ev": -0.08, "bonds_of_the_added_Al": "O at 1.77, O at 1.78, O at 1.79, O at 1.81 Å", "atoms_with_most_spin": [{"atom": "O91", "spin": 0.78, "from_the_added_atom_angstrom": 7.4, "bonds": "La at 2.44, La at 2.61, La at 2.65, La at 3.09 Å"}, {"atom": "O76", "spin": 0.22, "from_the_added_atom_angstrom": 5.5, "bonds": "La at 2.35, La at 2.42, La at 2.46, La at 2.49 Å"}], "other_minima": [{"uncorrected_energy_over_this_in_hse06_ev": 0.65, "unpaired_electrons": 1, "carriers": "on or beside the defect"}, {"uncorrected_energy_over_this_in_hse06_ev": 0.75, "unpaired_electrons": 1}], "unpaired_electrons_tried_in_either_method": [1], "starts": {"HSE06": 4, "r²SCAN": 12}, "largest_force_ev_per_angstrom": 0.026, "relaxed_positions_of_atoms_that_moved_over_0.15_angstrom": {"La1": [8.34, 12.25, 6.72], "La4": [4.01, 10.19, 3.61], "La6": [10.41, 11.86, 10.19], "La10": [10.08, 7.11, 5.73], "La11": [8.28, 8.97, 8.66], "La13": [8.61, 6.83, 11.89], "La15": [1.96, 1.19, 4.64], "La17": [1.83, 6.89, 4.04], "La18": [11.16, 1.68, 7.95], "La19": [7.82, 3.34, 5.8], "La20": [10.36, 10.1, 0.65], "La23": [10.06, 0.67, 4.17], "La25": [6.79, 5.3, 8.67], "La26": [4.93, 11.05, 6.95], "La27": [10.15, 3.37, 11.64], "La28": [5.07, 7.09, 2.11], "La29": [11.22, 3.93, 4.46], "La30": [8.02, 10.01, 3.84], "La31": [2.62, 8.06, 7.4], "La32": [12.1, 1.08, 1.21], "La33": [2.11, 3.99, 1.62], "La34": [11.4, 6.75, 1.78], "La35": [10.54, 5.41, 8.56], "La36": [7.75, 1.26, 1.29], "La37": [1.65, 4.37, 6.93], "La38": [5.02, 8.29, 10.09], "La39": [-0.3, 10.17, 6.05], "O43": [10.23, 1.03, 12.37], "O46": [12.66, 5.34, 3.3], "O47": [3.86, 9.68, 8.5], "O48": [9.76, 11.08, 5.12], "O49": [8.16, 8.46, 5.7], "O52": [11.26, 11.75, 2.13], "O53": [4.01, 9.02, 5.75], "O54": [1.02, 9.6, 8.0], "O55": [7.84, 3.4, 0.61], "O56": [0.16, 8.07, 5.29], "O58": [9.23, 2.99, 3.69], "O59": [8.71, 5.16, 7.1], "O61": [6.49, 1.49, 6.5], "O62": [0.58, 0.36, 9.28], "O63": [2.95, 6.06, 5.88], "O64": [12.52, -0.9, 4.85], "O67": [7.05, 10.98, 8.27], "O69": [12.47, 2.56, 6.27], "O70": [11.48, 3.41, 9.51], "O71": [9.86, 5.95, 3.76], "O72": [10.25, 7.74, 8.17], "O75": [5.15, -0.78, 2.48], "O76": [10.44, 11.8, 7.85], "O77": [3.16, 2.09, 2.78], "O79": [2.14, 11.1, 1.86], "O81": [1.05, 6.17, 8.64], "O82": [11.52, 5.29, 6.38], "O83": [5.93, 8.81, 3.49], "O86": [1.76, 6.13, 12.65], "O87": [4.21, 0.36, 8.83], "O88": [8.18, 12.44, 3.02], "O89": [9.71, 5.5, 0.92], "O90": [3.0, 8.3, 2.75], "O91": [8.9, 1.07, 9.2], "O93": [6.64, 11.19, 5.24], "O94": [5.84, 4.39, 6.75], "O96": [8.82, 5.27, 10.17], "O97": [12.15, 9.23, 2.28], "O100": [9.95, 9.67, 10.25], "O101": [0.42, 10.33, 11.05], "O102": [11.01, 7.65, 11.97], "O103": [4.89, -1.36, 11.49], "O104": [9.49, 1.7, 6.26], "Al105": [12.63, 10.87, 2.88]}}, {"charge": "0", "unpaired_electrons": 0, "lowest_of_the_charges_tried_at_fermi_levels": "above 0.82 eV and below 4.08 eV", "formation_energy_in_r2scan_ev": 1.13, "bonds_of_the_added_Al": "O at 1.78, O at 1.78, O at 1.79, O at 1.82 Å", "unpaired_electrons_tried_in_either_method": [0], "starts": {"HSE06": 2, "r²SCAN": 12}, "largest_force_ev_per_angstrom": 0.01, "relaxed_positions_of_atoms_that_moved_over_0.15_angstrom": {"La1": [8.36, 12.14, 6.66], "La4": [4.06, 10.16, 3.61], "La10": [10.22, 7.24, 5.68], "La15": [1.92, 1.19, 4.66], "La18": [11.09, 1.71, 8.05], "La19": [7.81, 3.28, 5.81], "La20": [10.4, 10.11, 0.64], "La23": [10.08, 0.68, 4.17], "La25": [6.78, 5.29, 8.65], "La26": [4.91, 11.03, 6.95], "La27": [10.07, 3.21, 11.49], "La28": [5.08, 7.06, 2.08], "La29": [11.22, 3.96, 4.48], "La31": [2.51, 8.04, 7.27], "La32": [12.09, 1.08, 1.21], "La33": [2.1, 3.95, 1.59], "La34": [11.39, 6.68, 1.72], "La35": [10.51, 5.43, 8.52], "La37": [1.62, 4.34, 6.97], "La38": [4.99, 8.28, 10.04], "La39": [-0.27, 10.26, 6.12], "O43": [10.18, 0.94, 12.54], "O47": [3.83, 9.65, 8.45], "O48": [9.79, 11.03, 5.08], "O52": [11.29, 11.72, 2.17], "O54": [1.02, 9.66, 8.05], "O55": [7.8, 3.37, 0.63], "O56": [0.42, 8.14, 5.46], "O58": [9.22, 3.05, 3.77], "O59": [8.72, 5.06, 7.1], "O61": [6.46, 1.41, 6.53], "O62": [0.55, 0.36, 9.29], "O63": [2.94, 6.02, 5.82], "O64": [12.51, -0.83, 4.87], "O67": [7.04, 11.04, 8.3], "O69": [12.43, 2.62, 6.24], "O70": [11.76, 3.58, 9.34], "O72": [10.26, 7.77, 8.13], "O75": [5.19, -0.8, 2.47], "O76": [10.33, 11.65, 7.86], "O77": [3.12, 2.06, 2.79], "O79": [2.17, 11.07, 1.91], "O80": [3.26, 2.85, 5.87], "O82": [11.53, 5.4, 6.34], "O83": [5.97, 8.79, 3.43], "O86": [1.78, 6.11, 12.64], "O87": [4.09, 0.33, 8.84], "O88": [8.19, 12.46, 3.06], "O89": [9.68, 5.48, 0.88], "O90": [3.05, 8.28, 2.75], "O93": [6.63, 11.11, 5.23], "O94": [5.83, 4.35, 6.75], "O96": [8.79, 5.3, 10.12], "O97": [12.18, 9.2, 2.35], "O100": [9.93, 9.65, 10.31], "O101": [0.45, 10.3, 11.1], "O104": [9.44, 1.61, 6.3], "Al105": [12.65, 10.86, 2.93]}}, {"charge": "−1", "unpaired_electrons": 1, "carriers": "some trapped elsewhere in the film", "lowest_of_the_charges_tried_at_fermi_levels": "above 4.08 eV", "formation_energy_in_r2scan_ev": 4.39, "correction_included_in_hse06_ev": 0.22, "bonds_of_the_added_Al": "O at 1.76, O at 1.78, O at 1.79, O at 1.82 Å", "atoms_with_most_spin": [{"atom": "La39", "spin": 0.24, "from_the_added_atom_angstrom": 3.6, "bonds": "O at 2.34, O at 2.37, O at 2.40, O at 2.41, O at 2.45 Å"}, {"atom": "La18", "spin": 0.15, "from_the_added_atom_angstrom": 6.0, "bonds": "O at 2.39, O at 2.39, O at 2.40, O at 2.44, O at 2.47, O at 2.67 Å"}], "unpaired_electrons_tried_in_either_method": [1], "starts": {"HSE06": 3, "r²SCAN": 18}, "largest_force_ev_per_angstrom": 0.024, "relaxed_positions_of_atoms_that_moved_over_0.15_angstrom": {"La1": [8.35, 12.1, 6.65], "La4": [4.05, 10.15, 3.61], "La6": [10.3, 12.03, 10.18], "La10": [10.36, 7.43, 5.65], "La15": [1.85, 1.17, 4.74], "La18": [11.1, 1.69, 8.04], "La19": [7.8, 3.21, 5.82], "La20": [10.41, 10.09, 0.59], "La25": [6.79, 5.25, 8.66], "La27": [10.03, 3.22, 11.47], "La28": [5.08, 7.05, 2.07], "La29": [11.19, 4.04, 4.5], "La31": [2.5, 8.06, 7.24], "La32": [12.06, 1.13, 1.21], "La33": [2.11, 3.91, 1.63], "La34": [11.4, 6.68, 1.7], "La35": [10.49, 5.4, 8.47], "La37": [1.61, 4.37, 6.98], "La38": [5.01, 8.27, 10.01], "La39": [-0.18, 10.4, 6.16], "O43": [10.15, 0.98, 12.56], "O44": [6.08, 2.96, 9.63], "O48": [9.82, 11.0, 5.07], "O52": [11.28, 11.72, 2.09], "O56": [0.63, 8.24, 5.51], "O58": [9.2, 3.09, 3.8], "O59": [8.7, 4.87, 7.16], "O61": [6.43, 1.35, 6.55], "O62": [0.31, 0.36, 9.64], "O63": [2.95, 6.02, 5.8], "O64": [12.48, -0.81, 4.76], "O67": [7.02, 11.02, 8.3], "O69": [12.37, 2.75, 6.25], "O70": [11.76, 3.59, 9.34], "O72": [10.24, 7.74, 8.11], "O75": [5.21, -0.82, 2.47], "O76": [10.3, 11.64, 7.87], "O77": [3.08, 2.02, 2.81], "O79": [2.18, 11.03, 1.87], "O80": [3.23, 2.85, 5.89], "O82": [11.53, 5.54, 6.3], "O83": [5.98, 8.78, 3.4], "O86": [1.77, 6.13, 12.61], "O88": [8.2, 12.46, 3.09], "O89": [9.66, 5.46, 0.9], "O90": [3.05, 8.27, 2.72], "O93": [6.62, 11.08, 5.22], "O94": [5.82, 4.32, 6.76], "O95": [6.45, 7.54, 8.03], "O96": [8.8, 5.28, 10.13], "O97": [12.16, 9.17, 2.33], "O100": [9.99, 9.68, 10.3], "O101": [0.64, 10.05, 11.18], "O102": [10.98, 7.59, 11.94], "O104": [9.45, 1.55, 6.3], "Al105": [12.64, 10.84, 2.85]}}]}